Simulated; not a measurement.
{"formula": "Ta6Mo5Co", "space_group": "Immm", "property": "Bader charges", "method": {"name": "r²SCAN, with Bader's analysis of the density", "program": "our DFT code", "known_error": "In our tests on over 100 crystals, our DFT code's and VASP's mean charges of an element differed by 0.01 e in the median, and by about 0.3 e at most, in perchlorates, where our DFT code's match a calculation with all the electrons."}, "notes": ["Sites are numbered by element in the order of the structure's list, and are given only where an element's atoms differ by 0.05 e or more.", "A Bader charge is not an oxidation state: in a salt it's usually smaller, and in an alloy it also counts how the atoms share the space.", "Our own script averages the atoms' charges, and gives any maximum of the density on a bond between two like atoms of a non-metal or metalloid to those atoms.", "Electrons between the atoms, as in an electride, count as an atom's unless the density has a maximum there.", "The values leave out spin–orbit coupling.", "The remaining notes are on the crystal's structure and ground state.", "r²SCAN puts the magnetic metals Cr, Fe and Co too low in energy beside many of their compounds, so one that has been made can seem unstable, most of all where that element is among its competing phases.", "r²SCAN can give a metal moments that are too large, or that the real one lacks, and can choose the wrong order."], "values": {"mean_charges_e": {"Ta": 0.64, "Mo": -0.6, "Co": -0.81}, "charges_of_unlike_sites_e": {"Mo1": -0.66, "Mo2": -0.55, "Mo3": -0.63}, "mean_basin_volumes_Å3": {"Ta": 15.3, "Mo": 17.7, "Co": 15.1}}, "structure": {"cell": {"a": 4.509, "b": 6.386, "c": 13.577}, "sites": [["Ta", "4g", 0, 0.2507, 0], ["Ta", "8l", 0, 0.2498, 0.3342], ["Mo", "2b", 0, 0.5, 0.5], ["Mo", "4i", 0, 0, 0.1669], ["Mo", "4j", 0.5, 0, 0.3363], ["Co", "2c", 0.5, 0.5, 0]], "relaxed_in": "r²SCAN", "starting_structure": "a calculated one from the Alexandria database"}, "ground_state": {"method": "r²SCAN", "program": "our DFT code", "energy_above_hull_meV_per_atom": 21, "magnetic_order": "antiferromagnetic"}, "run_times": {"this_property": ["Our DFT code, r²SCAN single point with Bader charges (24 atoms, 240 k-points, spin-polarised): 2.3 min on 16 vCPUs (AMD EPYC)."]}}